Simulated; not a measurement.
{"formula": "LaMgInBi3", "space_group": "P2_1/m", "property": "plasma frequency and Fermi velocity", "method": {"name": "r²SCAN+rVV10", "program": "The DFT code and BoltzTraP2 26.3.1", "known_error": "In our tests on 28 metals, its plasma frequencies missed the measured ones by 13% in the median and were mostly too high, most of all in the magnets Fe and FeSn, at 1.7 and 2.6 times the measured."}, "notes": ["BoltzTraP2 interpolated the bands from 424 irreducible k-points. The sums over the Fermi surface are at 300 K, without spin–orbit coupling. The plasma frequency is Drude's, unscreened. All electrons are taken to have one mean free path λ, which isn't calculated. Correlations that make electrons heavier are left out."], "structure": {"cell": {"a": 6.958, "b": 4.653, "c": 11.656, "beta": 99.83}, "sites": [["La", "2e", 0.2242, 0.25, 0.3032], ["Mg", "2e", 0.6597, 0.25, 0.0921], ["In", "2e", 0.1339, 0.25, 0.6248], ["Bi", "2e", 0.053, 0.25, 0.8661], ["Bi", "2e", 0.5612, 0.25, 0.8353], ["Bi", "2e", 0.689, 0.25, 0.4716]], "relaxed_in": "r²SCAN+rVV10", "starting_structure": "a calculated one from the Alexandria database"}, "values": {"plasma_frequency_eV": 3.26, "rms_fermi_velocity_1e5_m_per_s": 7.18, "resistivity_times_mean_free_path_1e-16_ohm_m2": 36.6, "lowest_plasma_frequency_eV": 1.33, "highest_plasma_frequency_eV": 5.07, "resistivity_times_mean_free_path_along_best_axis_1e-16_ohm_m2": 17.1, "resistivity_times_mean_free_path_along_worst_axis_1e-16_ohm_m2": 139}, "ground_state": {"method": "r²SCAN+rVV10", "program": "dft", "energy_above_hull_meV_per_atom": 61, "magnetic_order": "none"}, "notes_on_the_results": {"notes": ["The plasma frequency is 5.07 eV along a, 2.12 along b and 1.33 normal to the ab plane, with a root mean square of 3.26. On their own k-mesh, these sums have 0.24 states per eV and atom at the Fermi level.", "The resistivity times λ is 17.1 × 10⁻¹⁶ Ω m² at 2° from a, 61.1 along b and 139 at 2° from the normal to the ab plane, with a harmonic mean of 36.6."]}, "run_times": {"this_property": ["r²SCAN+rVV10 single point with band energies, 5 runs (12 atoms, 140 k-points): from 16 s (bands at 164 k-points) to 45 s (bands at 320 k-points) on 16 vCPUs, summing to 2.4 min.", "BoltzTraP2, band interpolation and Boltzmann transport, 3 runs (12 atoms, 4 bands): from 3 s (66 irreducible k-points) to 3 s (424 irreducible k-points) on 4 vCPUs (AMD EPYC), summing to 9 s.", "Together these used 38 vCPU-minutes."]}}